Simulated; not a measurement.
{"material": "amorphous SiO₂/largely crystalline HfO₂ with an oxide layer of 50% Pb and 50% Ti", "family": "dipole layers between amorphous silica and largely crystalline hafnia", "design": {"dopant": "Ti", "codopant": "Pb", "share": 50}, "added_cations_1e14_per_cm2": {"Pb": 3.63, "Ti": 3.63}, "method": "Learned potentials made this structure. NEP89 quenched the two films, and PET-MAD relaxed them, and then, with every mass set to 25 u, melted the middle of the stack at 5000 K, held it at 3200 K for 4.5 ps, cooled it to 1400 K in 9 ps and then to 100 K, and relaxed it. r²SCAN at 500 eV (PAW, Γ point, dipole correction) then relaxed it for up to 12 steps, towards 0.12 eV/Å. Atoms tagged 0 stayed where the potentials put them, and those tagged 2 moved as one body. The undoped stacks' and crystalline oxides' values were calculated beforehand in the DFT code, with the same PAW files. A threshold shift is the vacuum step of a blank, which is the same stack with a layer of HfO₂, less this stack's.", "check_against_measurements": "This method missed its check: for six elements, differences between mean shifts were 0.32 V off, where 0.25 was allowed and predicting no change gives 0.44. That supports a large change's direction, and not its size. The other quantities are unchecked. No measured shift was compared for Pb. Measured with Ti alone, in other stacks: about +0.25 V for 1 nm of its oxide (Maeng et al., Applied Physics Letters 96, 082905, 2010).", "limits": "There is no silicon channel, gate metal or fixed charge, and the layer was put at the interface by hand. The potentials have no explicit long-range electrostatics. PET-MAD's energies favour large dipoles more than r²SCAN's do, so it probably exaggerates differences between layers. The slab's free faces can set its gap. The melt's height is fixed by an assumed volume for each oxide, which the added thickness mostly repeats.", "note": "This is one small glass. Its step scatters from glass to glass by 0.6 to 1.2 V, depending on the layer, so only the mean of many is a prediction. A state's shares are as the DFT code divides it among the atoms, and another division would give other shares.", "zero_of_the_shifts": "The blank only adds HfO₂ to HfO₂, which should shift nothing, yet its vacuum step lies 0.26 ± 0.05 V from that of the stack with no layer, for an unknown cause. So the zero of these shifts is unsure by about that much, and those from the blank were mostly more negative than the measured ones.", "threshold_shift_of_all_cells_V": {"mean": -0.456, "standard_error": 0.061, "cells": 127, "mean_from_the_stack_with_no_layer": -0.196}, "r2SCAN": {"vacuum_step_hafnia_less_silica_eV": -1.113, "slab_gap_eV": 3.322, "highest_filled_state_shares": {"O": 0.92, "Si": 0.0, "Hf": 0.05, "Ti": 0.0, "Pb": 0.03}, "lowest_empty_state_shares": {"O": 0.22, "Si": 0.0, "Hf": 0.05, "Ti": 0.69, "Pb": 0.04}, "threshold_shift_V": -0.745, "largest_force_left_eV_per_angstrom": 0.094, "dopants": {"Pb": {"effective_coordination_number": 3.51, "oxygen_bond_angstrom": 2.342, "share_of_its_oxygens_on_Si": 0.13, "share_of_its_oxygens_on_Hf": 0.73}, "Ti": {"effective_coordination_number": 4.12, "oxygen_bond_angstrom": 1.835, "share_of_its_oxygens_on_Si": 0.33, "share_of_its_oxygens_on_Hf": 0.4}}, "Si_O_Si_bridges": 44, "oxygens_on_one_Si": 8, "O_O_bonds": 0}, "structure_from_the_learned_potentials": {"cell_angstrom": [10.5, 10.5, 29.0], "elements": "O O Si O Si O O O O O Si Si O O O O O O O Si O O Si O O O O O Si O O O O Si O Si O Si O O Si O O O Si O O O Si O Si Si Si Si Si O O O O O O O O O Si Si Si Si O Si O Si Hf O O O Hf Hf O O O O O O Hf Hf O O O O O O O O O O O O O O O Hf Hf O O Hf Hf O O Hf Hf O O O Hf O O Hf Hf Hf O Hf O O O O O Hf O O Hf Hf O Hf O O O O Hf Hf O O Hf Hf O O O O O O Ti Ti Pb Pb Ti Ti Pb O Pb O O O O O", "tags": "00010011011110000011101100110101000001010110010010111111110011111000000011221221212122212111122122222211211112222122112211212112221121111212111211111111111111111111", "positions_angstrom": [[3.497, 2.172, 6.116], [4.709, 10.22, 8.443], [0.591, 2.062, 8.478], [7.353, 2.524, 9.017], [2.102, 1.363, 6.126], [1.678, 7.81, 5.018], [0.865, 2.179, 10.08], [8.917, 3.689, 14.8], [9.574, 1.588, 8.134], [8.725, 0.811, 10.453], [6.766, 3.906, 9.536], [8.512, 5.683, 11.355], [5.428, 3.822, 10.433], [1.025, 2.388, 5.46], [9.637, 4.157, 6.209], [4.038, 8.484, 5.67], [7.383, 0.137, 8.085], [5.687, 0.768, 6.276], [5.229, 7.842, 10.347], [4.191, 4.523, 11.196], [9.586, 6.426, 10.367], [10.448, 8.305, 8.751], [4.566, 1.012, 9.418], [7.901, 4.466, 10.526], [1.365, 6.654, 7.398], [8.922, 6.267, 7.829], [7.815, 8.106, 9.541], [2.4, 7.87, 9.671], [2.509, 8.99, 5.776], [9.304, 10.316, 12.754], [2.26, 10.498, 5.251], [3.13, 1.102, 10.095], [4.19, 7.248, 8.047], [8.236, 1.189, 8.953], [9.948, 6.637, 5.483], [6.011, 10.142, 7.417], [7.526, 5.428, 5.789], [3.922, 7.21, 9.63], [5.747, 3.474, 6.191], [0.831, 4.027, 13.913], [4.978, 2.168, 6.73], [8.632, 8.403, 14.663], [9.304, 5.142, 12.638], [4.911, 2.234, 8.373], [9.001, 5.64, 6.338], [6.731, 9.342, 11.778], [5.216, 6.1, 6.151], [1.629, 1.094, 7.674], [9.794, 3.791, 13.47], [0.963, 3.523, 7.838], [6.774, 8.038, 10.832], [9.171, 7.306, 9.054], [6.072, 0.316, 12.078], [2.196, 2.048, 11.018], [9.481, 9.748, 14.292], [3.678, 5.763, 10.294], [2.97, 3.455, 11.304], [1.912, 1.378, 12.463], [6.573, 4.87, 8.244], [2.074, 9.091, 7.329], [7.234, 1.368, 12.536], [5.616, 0.876, 10.618], [9.597, 2.493, 12.485], [4.957, 1.278, 16.488], [8.768, 1.169, 12.05], [6.244, 4.941, 6.636], [4.938, 7.596, 6.678], [1.471, 7.997, 8.324], [6.199, 8.6, 6.951], [1.042, 6.544, 5.8], [1.518, 5.007, 5.516], [0.704, 3.779, 6.235], [9.656, 9.167, 19.802], [8.031, 2.682, 19.874], [6.351, 6.52, 22.167], [9.851, 3.997, 21.977], [9.709, 3.696, 19.943], [8.101, 5.405, 22.459], [8.097, 9.284, 23.913], [3.082, 0.043, 14.99], [6.351, 3.996, 21.975], [8.098, 10.334, 20.432], [2.851, 6.52, 22.168], [2.033, 6.63, 13.703], [4.6, 5.406, 22.459], [1.099, 0.157, 22.445], [8.104, 6.845, 23.979], [0.8, 2.539, 19.71], [9.85, 1.277, 22.159], [9.135, 0.393, 15.357], [1.126, 9.979, 19.987], [4.894, 2.704, 19.746], [4.567, 10.474, 20.304], [4.598, 9.285, 23.917], [4.601, 6.844, 23.982], [9.67, 4.794, 18.23], [6.348, 9.248, 21.963], [4.599, 4.031, 23.928], [9.851, 6.522, 22.157], [4.598, 1.589, 23.974], [9.851, 9.251, 21.961], [6.351, 7.995, 23.549], [7.749, 4.166, 16.289], [3.698, 9.746, 17.873], [2.851, 9.246, 21.963], [1.005, 5.983, 18.336], [8.236, 6.433, 18.571], [6.58, 9.623, 15.833], [1.034, 5.997, 16.346], [1.099, 5.405, 22.458], [9.851, 7.993, 23.544], [1.101, 4.031, 23.93], [1.1, 1.589, 23.976], [8.017, 7.844, 20.064], [2.851, 7.994, 23.55], [2.85, 1.272, 22.157], [5.73, 7.091, 15.056], [4.598, 9.918, 16.09], [9.85, 2.738, 23.557], [6.35, 2.738, 23.555], [2.61, 9.118, 12.332], [7.883, 0.428, 16.937], [8.099, 4.031, 23.931], [6.14, 4.239, 15.101], [2.849, 3.996, 21.974], [4.588, 5.109, 20.284], [2.89, 1.888, 18.574], [4.599, 0.156, 22.443], [1.096, 6.844, 23.979], [6.35, 1.272, 22.161], [6.472, 9.092, 19.824], [4.703, 1.126, 18.609], [8.1, 1.589, 23.977], [3.052, 9.0, 19.784], [10.06, 7.434, 18.69], [2.624, 4.673, 18.243], [1.049, 5.068, 20.299], [1.099, 9.284, 23.916], [2.762, 3.566, 19.816], [8.1, 0.159, 22.444], [6.41, 0.007, 18.366], [4.798, 7.952, 19.881], [6.479, 3.912, 19.905], [2.85, 2.738, 23.553], [0.59, 9.408, 14.174], [7.733, 2.355, 17.068], [9.301, 10.189, 18.116], [4.686, 5.0, 12.664], [8.211, 6.208, 16.371], [6.767, 4.876, 18.139], [5.02, 5.469, 14.429], [7.285, 7.752, 15.825], [0.867, 7.704, 12.255], [4.446, 6.271, 18.302], [2.084, 10.291, 13.443], [1.763, 5.357, 14.847], [0.93, 1.06, 17.991], [8.121, 5.26, 20.351], [4.303, 2.193, 14.381], [6.954, 7.88, 17.758], [4.973, 0.365, 13.237], [7.33, 6.763, 11.701], [2.321, 7.411, 18.908], [3.543, 4.926, 15.268]]}, "structure_after_r2SCAN": {"cell_angstrom": [10.5, 10.5, 29.0], "elements": "O O Si O Si O O O O O Si Si O O O O O O O Si O O Si O O O O O Si O O O O Si O Si O Si O O Si O O O Si O O O Si O Si Si Si Si Si O O O O O O O O O Si Si Si Si O Si O Si Hf O O O Hf Hf O O O O O O Hf Hf O O O O O O O O O O O O O O O Hf Hf O O Hf Hf O O Hf Hf O O O Hf O O Hf Hf Hf O Hf O O O O O Hf O O Hf Hf O Hf O O O O Hf Hf O O Hf Hf O O O O O O Ti Ti Pb Pb Ti Ti Pb O Pb O O O O O", "tags": "00010011011110000011101100110101000001010110010010111111110011111000000011221221212122212111122122222211211112222122112211212112221121111212111211111111111111111111", "positions_angstrom": [[3.497, 2.172, 6.116], [4.709, 10.22, 8.443], [0.591, 2.062, 8.478], [7.368, 2.532, 9.01], [2.102, 1.363, 6.126], [1.678, 7.81, 5.018], [0.876, 2.153, 10.073], [9.076, 3.563, 14.732], [9.574, 1.588, 8.134], [8.71, 0.763, 10.426], [6.759, 3.901, 9.531], [8.536, 5.664, 11.355], [5.403, 3.794, 10.392], [1.025, 2.388, 5.46], [9.637, 4.157, 6.209], [4.038, 8.484, 5.67], [7.383, 0.137, 8.085], [5.687, 0.768, 6.276], [5.246, 7.735, 10.357], [4.161, 4.493, 11.138], [9.599, 6.397, 10.35], [10.448, 8.305, 8.751], [4.589, 1.012, 9.416], [7.868, 4.472, 10.538], [1.365, 6.654, 7.398], [8.922, 6.267, 7.829], [7.814, 8.078, 9.543], [2.408, 7.859, 9.659], [2.509, 8.99, 5.776], [9.383, 10.234, 12.627], [2.26, 10.498, 5.251], [3.157, 1.075, 10.095], [4.19, 7.248, 8.047], [8.236, 1.189, 8.953], [9.948, 6.637, 5.483], [6.011, 10.142, 7.417], [7.526, 5.428, 5.789], [3.92, 7.176, 9.622], [5.747, 3.474, 6.191], [0.95, 3.956, 13.73], [4.978, 2.168, 6.73], [8.738, 8.289, 14.477], [9.349, 5.089, 12.606], [4.911, 2.234, 8.373], [9.001, 5.64, 6.338], [6.704, 9.315, 11.75], [5.216, 6.1, 6.151], [1.629, 1.094, 7.674], [9.89, 3.718, 13.372], [0.963, 3.523, 7.838], [6.781, 7.995, 10.838], [9.176, 7.297, 9.056], [6.086, 0.302, 12.044], [2.203, 2.002, 11.009], [9.599, 9.625, 14.136], [3.62, 5.713, 10.225], [2.959, 3.417, 11.295], [1.934, 1.284, 12.428], [6.573, 4.87, 8.244], [2.074, 9.091, 7.329], [7.28, 1.285, 12.56], [5.677, 0.896, 10.584], [9.638, 2.437, 12.387], [4.976, 1.125, 16.257], [8.798, 1.105, 12.017], [6.244, 4.941, 6.636], [4.938, 7.596, 6.678], [1.471, 7.997, 8.324], [6.199, 8.6, 6.951], [1.042, 6.544, 5.8], [1.518, 5.007, 5.516], [0.704, 3.779, 6.235], [9.66, 9.055, 19.557], [8.043, 2.575, 19.594], [6.352, 6.402, 21.902], [9.852, 3.879, 21.712], [9.73, 3.575, 19.677], [8.101, 5.287, 22.194], [8.097, 9.166, 23.647], [3.132, -0.218, 14.886], [6.351, 3.878, 21.71], [8.087, 10.222, 20.164], [2.851, 6.401, 21.903], [2.267, 6.534, 13.566], [4.6, 5.288, 22.194], [1.1, 0.039, 22.179], [8.104, 6.727, 23.714], [0.807, 2.412, 19.423], [9.85, 1.158, 21.894], [9.291, 0.272, 15.211], [1.136, 9.866, 19.734], [4.921, 2.594, 19.485], [4.58, 10.364, 20.048], [4.598, 9.167, 23.651], [4.601, 6.726, 23.717], [9.657, 4.68, 17.95], [6.348, 9.13, 21.698], [4.599, 3.913, 23.663], [9.851, 6.404, 21.892], [4.599, 1.471, 23.708], [9.851, 9.133, 21.696], [6.352, 7.876, 23.284], [7.789, 4.072, 16.1], [3.712, 9.622, 17.659], [2.851, 9.128, 21.697], [1.002, 5.883, 18.08], [8.249, 6.336, 18.326], [6.692, 9.569, 15.537], [1.031, 5.968, 16.09], [1.1, 5.287, 22.192], [9.851, 7.875, 23.279], [1.102, 3.913, 23.664], [1.1, 1.47, 23.71], [8.015, 7.733, 19.808], [2.851, 7.876, 23.284], [2.85, 1.154, 21.892], [5.676, 7.12, 14.908], [4.7, 9.717, 15.912], [9.851, 2.62, 23.292], [6.35, 2.62, 23.29], [2.769, 8.989, 12.185], [7.919, 0.329, 16.695], [8.099, 3.913, 23.666], [6.22, 4.212, 14.861], [2.849, 3.877, 21.708], [4.57, 4.988, 20.012], [2.912, 1.795, 18.297], [4.599, 0.038, 22.178], [1.096, 6.726, 23.714], [6.35, 1.154, 21.896], [6.474, 8.984, 19.572], [4.711, 1.018, 18.364], [8.1, 1.471, 23.712], [3.066, 8.874, 19.531], [10.065, 7.33, 18.446], [2.612, 4.563, 17.972], [1.038, 4.951, 20.026], [1.099, 9.166, 23.65], [2.767, 3.457, 19.541], [8.1, 0.041, 22.178], [6.393, -0.146, 18.061], [4.806, 7.833, 19.638], [6.499, 3.797, 19.651], [2.85, 2.62, 23.288], [0.696, 9.246, 13.972], [7.656, 2.24, 16.806], [9.32, 10.105, 17.899], [4.673, 5.011, 12.574], [8.228, 6.122, 16.129], [6.766, 4.797, 17.894], [5.042, 5.455, 14.32], [7.333, 7.674, 15.602], [1.026, 7.565, 12.14], [4.45, 6.156, 18.049], [2.214, 10.147, 13.301], [1.877, 5.272, 14.693], [0.972, 0.875, 17.713], [8.135, 5.148, 20.09], [4.211, 2.13, 14.356], [6.975, 7.805, 17.49], [4.926, 0.368, 13.138], [7.382, 6.762, 11.738], [2.32, 7.293, 18.651], [3.625, 4.838, 15.226]]}, "run_times": ["melt and quench of 2 cells with the learned potential PET-MAD, 64 runs (164 atoms): 3,334 to 6,077 s each on 4 vCPUs (AMD EPYC).", "r²SCAN relaxation, 127 runs (164 atoms): 115 to 1,108 s each on 16 vCPUs (AMD EPYC, Intel Xeon).", "HSE06 single point, 4 runs (164 atoms): 477 to 693 s each on 16 vCPUs (AMD EPYC)."]}